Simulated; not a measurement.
{"material": "amorphous SiO₂/largely crystalline HfO₂ with an oxide layer of 75% Ga and 25% Ti", "family": "dipole layers between amorphous silica and largely crystalline hafnia", "design": {"dopant": "Ga", "codopant": "Ti", "share": 25}, "added_cations_1e14_per_cm2": {"Ga": 5.44, "Ti": 1.81}, "method": "Learned potentials made this structure. NEP89 quenched the two films, and PET-MAD relaxed them, and then, with every mass set to 25 u, melted the middle of the stack at 5000 K, held it at 3200 K for 4.5 ps, cooled it to 1400 K in 9 ps and then to 100 K, and relaxed it. r²SCAN at 500 eV (PAW, Γ point, dipole correction) then relaxed it for up to 12 steps, towards 0.12 eV/Å. Atoms tagged 0 stayed where the potentials put them, and those tagged 2 moved as one body. The undoped stacks' and crystalline oxides' values were calculated beforehand in the DFT code, with the same PAW files. A threshold shift is the vacuum step of a blank, which is the same stack with a layer of HfO₂, less this stack's.", "check_against_measurements": "This method missed its check: for six elements, differences between mean shifts were 0.32 V off, where 0.25 was allowed and predicting no change gives 0.44. That supports a large change's direction, and not its size. The other quantities are unchecked. No measured shift was compared for Ga. Measured with Ti alone, in other stacks: about +0.25 V for 1 nm of its oxide (Maeng et al., Applied Physics Letters 96, 082905, 2010).", "limits": "There is no silicon channel, gate metal or fixed charge, and the layer was put at the interface by hand. The potentials have no explicit long-range electrostatics. PET-MAD's energies favour large dipoles more than r²SCAN's do, so it probably exaggerates differences between layers. The slab's free faces can set its gap. The melt's height is fixed by an assumed volume for each oxide, which the added thickness mostly repeats.", "note": "This is one small glass. Its step scatters from glass to glass by 0.6 to 1.2 V, depending on the layer, so only the mean of many is a prediction. A state's shares are as the DFT code divides it among the atoms, and another division would give other shares.", "zero_of_the_shifts": "The blank only adds HfO₂ to HfO₂, which should shift nothing, yet its vacuum step lies 0.26 ± 0.05 V from that of the stack with no layer, for an unknown cause. So the zero of these shifts is unsure by about that much, and those from the blank were mostly more negative than the measured ones.", "threshold_shift_of_all_cells_V": {"mean": 0.077, "standard_error": 0.066, "cells": 128, "mean_from_the_stack_with_no_layer": 0.342}, "r2SCAN": {"vacuum_step_hafnia_less_silica_eV": -1.007, "slab_gap_eV": 3.177, "highest_filled_state_shares": {"O": 0.94, "Si": 0.0, "Hf": 0.02, "Ga": 0.02, "Ti": 0.02}, "lowest_empty_state_shares": {"O": 0.23, "Si": 0.02, "Hf": 0.0, "Ga": 0.03, "Ti": 0.72}, "threshold_shift_V": -0.619, "largest_force_left_eV_per_angstrom": 0.095, "dopants": {"Ga": {"effective_coordination_number": 4.01, "oxygen_bond_angstrom": 1.845, "share_of_its_oxygens_on_Si": 0.4, "share_of_its_oxygens_on_Hf": 0.65}, "Ti": {"effective_coordination_number": 3.88, "oxygen_bond_angstrom": 1.835, "share_of_its_oxygens_on_Si": 0.44, "share_of_its_oxygens_on_Hf": 0.33}}, "Si_O_Si_bridges": 41, "oxygens_on_one_Si": 15, "O_O_bonds": 0}, "structure_from_the_learned_potentials": {"cell_angstrom": [10.5, 10.5, 29.0], "elements": "O Si O O O O O O O O O O O Si Si Si O O Si Si O O O O Si Si O Si Si O Si O Si O O O O Si O Si Si O O O Si O O O O O Si O O O O O O O Si O Si O Si O O Si Si Si Si O O O O Hf O O O Hf O O O Hf O O Hf O O Hf Hf O O Hf O O O O Hf O O O O Hf Hf O Hf O Hf Hf O Hf O O O Hf O O Hf O O Hf O O O Hf Hf O Hf O O O O Hf Hf O O Hf O O O O O Hf O O O O O O O O Ga Ga O O Ga Ga Ti Ti O Ga Ga O O O O", "tags": "100110001110111100110010000011100110110001111101011010011110000111001100121121222111221122211111122121222221211212221121221121112212211221112221111111111111111111111", "positions_angstrom": [[6.908, 10.303, 12.095], [8.002, 7.991, 6.192], [7.133, 3.147, 7.563], [7.782, 6.736, 9.725], [0.231, 3.714, 10.351], [8.863, 3.274, 5.655], [6.727, 7.056, 5.805], [1.797, 2.548, 8.642], [9.053, 8.308, 17.696], [0.876, 6.8, 13.164], [9.564, 5.366, 11.986], [3.029, 1.208, 6.728], [1.847, 8.869, 9.278], [3.743, 1.369, 12.638], [6.694, 6.398, 16.311], [10.141, 2.017, 13.934], [7.755, 9.486, 5.53], [6.931, 1.698, 5.306], [3.681, 6.142, 9.89], [2.332, 6.148, 12.789], [6.109, 5.636, 7.938], [7.339, 0.576, 7.666], [7.37, 4.353, 10.284], [2.779, 5.827, 8.544], [5.842, 5.8, 6.351], [6.678, 1.872, 8.433], [9.803, 2.257, 8.111], [6.895, 0.259, 6.108], [3.461, 9.07, 9.552], [3.134, 5.511, 14.148], [10.045, 6.951, 12.284], [10.271, 7.116, 8.323], [10.006, 3.238, 6.792], [0.242, 1.143, 10.359], [1.572, 4.436, 12.714], [5.298, 10.439, 6.11], [5.13, 5.446, 10.198], [6.522, 1.256, 11.49], [10.113, 4.796, 7.238], [2.876, 5.554, 6.944], [8.895, 7.682, 8.981], [7.022, 1.622, 9.984], [4.928, 1.62, 11.573], [2.247, 1.393, 12.016], [0.549, 8.679, 10.244], [8.942, 2.015, 14.955], [8.03, 8.326, 7.777], [2.77, 5.94, 11.2], [1.516, 6.285, 6.359], [10.344, 0.71, 13.001], [0.859, 0.58, 11.758], [4.183, 9.732, 8.275], [3.903, 2.458, 13.869], [0.881, 2.665, 6.143], [4.234, 6.1, 6.22], [9.538, 9.019, 9.716], [0.207, 7.198, 10.813], [4.185, 7.648, 9.676], [0.229, 4.179, 11.896], [3.01, 3.944, 6.75], [10.464, 6.344, 6.899], [6.355, 4.455, 5.536], [4.367, 0.51, 7.313], [3.79, 3.052, 16.306], [7.266, 2.372, 12.408], [6.607, 5.575, 9.495], [2.219, 2.569, 7.062], [7.271, 3.165, 5.95], [0.363, 2.405, 9.368], [3.793, 9.775, 10.963], [9.401, 7.14, 5.893], [5.075, 1.674, 8.216], [5.675, 4.354, 18.736], [9.153, 10.111, 23.266], [6.418, 2.713, 15.775], [0.416, 7.642, 20.102], [5.653, 8.647, 21.873], [5.898, 0.521, 19.522], [2.153, 0.87, 21.686], [2.154, 3.396, 21.874], [7.404, 0.904, 23.642], [4.827, 1.255, 15.45], [6.125, 6.922, 17.688], [7.278, 2.229, 19.916], [7.402, 7.529, 22.162], [3.902, 6.155, 23.634], [3.903, 1.729, 19.958], [7.394, 9.057, 13.627], [2.154, 10.112, 23.267], [3.904, 8.963, 23.694], [9.151, 0.865, 21.683], [5.768, 6.305, 19.51], [7.752, 10.143, 19.763], [6.476, 0.108, 14.982], [3.98, 7.084, 19.968], [7.426, 7.352, 20.058], [1.862, 0.656, 19.554], [3.904, 0.905, 23.637], [2.154, 8.645, 21.875], [5.522, 5.739, 15.317], [5.654, 6.121, 21.681], [3.882, 3.064, 18.365], [3.903, 2.28, 22.167], [9.153, 3.39, 21.878], [5.653, 4.864, 23.263], [7.4, 3.715, 23.693], [3.902, 7.531, 22.164], [9.06, 1.293, 19.414], [7.402, 8.963, 23.689], [2.472, 3.703, 14.907], [2.561, 9.57, 18.789], [0.405, 3.712, 23.693], [8.89, 9.651, 15.02], [5.654, 10.114, 23.266], [9.155, 8.642, 21.875], [0.401, 6.153, 23.643], [9.126, 8.564, 19.536], [5.652, 8.096, 13.376], [9.157, 6.114, 21.682], [2.009, 6.493, 19.483], [2.148, 6.119, 21.684], [3.904, 3.714, 23.692], [2.034, 2.069, 18.094], [0.682, 3.661, 18.338], [0.403, 7.525, 22.168], [3.696, 0.135, 16.517], [7.174, 3.139, 17.758], [10.444, 6.884, 15.562], [0.404, 8.962, 23.694], [7.403, 6.156, 23.634], [7.52, 4.949, 16.51], [2.153, 4.863, 23.266], [7.402, 2.277, 22.168], [9.207, 3.175, 18.245], [1.362, 4.417, 16.447], [0.404, 2.277, 22.167], [5.653, 3.397, 21.872], [10.434, 10.297, 19.364], [0.366, 2.289, 20.023], [0.356, 5.606, 18.514], [5.656, 0.871, 21.685], [9.153, 4.862, 23.266], [0.401, 0.902, 23.638], [5.202, 9.491, 18.534], [1.049, 2.397, 14.576], [0.986, 9.499, 11.576], [8.836, 7.865, 12.783], [3.228, 7.59, 13.076], [9.757, 3.141, 12.726], [7.484, 7.47, 15.386], [4.379, 7.034, 14.526], [9.203, 8.078, 15.937], [8.037, 1.118, 17.551], [4.062, 0.059, 13.569], [8.078, 0.643, 15.795], [4.252, 9.006, 12.532], [3.784, 9.043, 17.432], [7.918, 3.99, 11.991], [5.536, 1.792, 17.924], [6.64, 4.249, 14.886], [1.004, 6.261, 16.801], [2.61, 4.488, 19.11], [4.206, 8.086, 15.957], [2.362, 7.182, 17.646], [7.113, 4.866, 13.271]]}, "structure_after_r2SCAN": {"cell_angstrom": [10.5, 10.5, 29.0], "elements": "O Si O O O O O O O O O O O Si Si Si O O Si Si O O O O Si Si O Si Si O Si O Si O O O O Si O Si Si O O O Si O O O O O Si O O O O O O O Si O Si O Si O O Si Si Si Si O O O O Hf O O O Hf O O O Hf O O Hf O O Hf Hf O O Hf O O O O Hf O O O O Hf Hf O Hf O Hf Hf O Hf O O O Hf O O Hf O O Hf O O O Hf Hf O Hf O O O O Hf Hf O O Hf O O O O O Hf O O O O O O O O Ga Ga O O Ga Ga Ti Ti O Ga Ga O O O O", "tags": "100110001110111100110010000011100110110001111101011010011110000111001100121121222111221122211111122121222221211212221121221121112212211221112221111111111111111111111", "positions_angstrom": [[6.79, 10.379, 12.069], [8.002, 7.991, 6.192], [7.133, 3.147, 7.563], [7.769, 6.759, 9.732], [0.217, 3.786, 10.309], [8.863, 3.274, 5.655], [6.727, 7.056, 5.805], [1.797, 2.548, 8.642], [8.895, 8.431, 17.632], [0.792, 6.905, 13.153], [9.499, 5.443, 11.962], [3.029, 1.208, 6.728], [1.811, 8.912, 9.271], [3.673, 1.506, 12.594], [6.562, 6.562, 16.269], [10.07, 2.1, 13.891], [7.755, 9.486, 5.53], [6.931, 1.698, 5.306], [3.658, 6.182, 9.895], [2.25, 6.276, 12.761], [6.109, 5.636, 7.938], [7.339, 0.576, 7.666], [7.34, 4.371, 10.27], [2.779, 5.827, 8.544], [5.842, 5.8, 6.351], [6.678, 1.872, 8.433], [9.803, 2.257, 8.111], [6.895, 0.259, 6.108], [3.424, 9.111, 9.547], [3.034, 5.652, 14.125], [9.958, 7.033, 12.279], [10.271, 7.116, 8.323], [10.006, 3.238, 6.792], [0.181, 1.204, 10.358], [1.484, 4.545, 12.699], [5.298, 10.439, 6.11], [5.113, 5.501, 10.206], [6.445, 1.339, 11.476], [10.113, 4.796, 7.238], [2.876, 5.554, 6.944], [8.895, 7.682, 8.981], [7.012, 1.664, 9.986], [4.856, 1.736, 11.519], [2.176, 1.49, 11.98], [0.516, 8.74, 10.243], [8.865, 2.144, 14.904], [8.03, 8.326, 7.777], [2.736, 6.005, 11.199], [1.516, 6.285, 6.359], [10.284, 0.772, 12.992], [0.802, 0.649, 11.753], [4.183, 9.732, 8.275], [3.813, 2.616, 13.8], [0.881, 2.665, 6.143], [4.234, 6.1, 6.22], [9.515, 9.051, 9.685], [0.159, 7.262, 10.817], [4.14, 7.689, 9.683], [0.162, 4.264, 11.852], [3.01, 3.944, 6.75], [10.464, 6.344, 6.899], [6.355, 4.455, 5.536], [4.367, 0.51, 7.313], [3.662, 3.203, 16.244], [7.174, 2.443, 12.424], [6.588, 5.607, 9.499], [2.219, 2.569, 7.062], [7.271, 3.165, 5.95], [0.352, 2.449, 9.363], [3.74, 9.863, 10.929], [9.401, 7.14, 5.893], [5.075, 1.674, 8.216], [5.477, 4.511, 18.667], [8.933, 10.249, 23.178], [6.312, 2.869, 15.721], [0.209, 7.784, 20.013], [5.432, 8.786, 21.785], [5.698, 0.665, 19.45], [1.933, 1.008, 21.598], [1.933, 3.534, 21.786], [7.183, 1.042, 23.554], [4.721, 1.406, 15.41], [5.944, 7.087, 17.62], [7.067, 2.376, 19.834], [7.182, 7.667, 22.074], [3.681, 6.293, 23.546], [3.691, 1.866, 19.871], [7.291, 9.154, 13.606], [1.933, 10.251, 23.179], [3.684, 9.101, 23.606], [8.931, 1.003, 21.595], [5.557, 6.462, 19.428], [7.546, 10.299, 19.668], [6.363, 0.243, 14.942], [3.771, 7.246, 19.88], [7.215, 7.5, 19.973], [1.658, 0.806, 19.459], [3.683, 1.043, 23.55], [1.933, 8.784, 21.787], [5.422, 5.888, 15.253], [5.433, 6.26, 21.593], [3.693, 3.207, 18.297], [3.682, 2.418, 22.079], [8.932, 3.529, 21.79], [5.433, 5.002, 23.175], [7.18, 3.853, 23.605], [3.681, 7.669, 22.076], [8.865, 1.449, 19.344], [7.182, 9.101, 23.601], [2.357, 3.837, 14.844], [2.331, 9.719, 18.68], [0.184, 3.85, 23.605], [8.784, 9.797, 14.974], [5.434, 10.252, 23.178], [8.934, 8.78, 21.787], [0.18, 6.291, 23.555], [8.92, 8.714, 19.469], [5.55, 8.2, 13.356], [8.936, 6.252, 21.594], [1.815, 6.65, 19.392], [1.927, 6.257, 21.596], [3.683, 3.852, 23.604], [1.842, 2.217, 18.003], [0.495, 3.809, 18.261], [0.182, 7.664, 22.08], [3.541, 0.311, 16.443], [6.996, 3.3, 17.723], [10.256, 6.981, 15.481], [0.183, 9.1, 23.606], [7.182, 6.294, 23.546], [7.396, 5.126, 16.488], [1.932, 5.001, 23.178], [7.182, 2.416, 22.08], [9.016, 3.347, 18.196], [1.203, 4.54, 16.361], [0.183, 2.415, 22.079], [5.432, 3.535, 21.784], [10.229, 10.453, 19.288], [0.178, 2.442, 19.941], [0.171, 5.751, 18.426], [5.435, 1.009, 21.597], [8.933, 5.0, 23.178], [0.18, 1.04, 23.55], [4.994, 9.637, 18.474], [0.977, 2.492, 14.523], [0.947, 9.571, 11.566], [8.745, 7.954, 12.75], [3.112, 7.735, 13.035], [9.7, 3.196, 12.656], [7.347, 7.632, 15.343], [4.258, 7.175, 14.492], [9.077, 8.222, 15.882], [7.879, 1.286, 17.482], [3.988, 0.203, 13.532], [7.957, 0.796, 15.735], [4.175, 9.134, 12.517], [3.592, 9.215, 17.355], [7.856, 4.046, 11.995], [5.358, 1.935, 17.851], [6.561, 4.412, 14.859], [0.842, 6.377, 16.707], [2.419, 4.637, 19.033], [4.08, 8.252, 15.899], [2.188, 7.313, 17.543], [7.061, 4.977, 13.236]]}, "run_times": ["melt and quench of 2 cells with the learned potential PET-MAD, 64 runs (165 atoms): 2,139 to 5,651 s each on 4 vCPUs (AMD EPYC, Intel Xeon).", "r²SCAN relaxation, 128 runs (165 atoms): 107 to 778 s each on 16 vCPUs (AMD EPYC, Intel Xeon).", "HSE06 single point, 4 runs (165 atoms): 545 to 797 s each on 16 vCPUs (AMD EPYC)."]}